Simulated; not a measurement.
{"formula": "Ca4AgBi", "space_group": "C2/c", "property": "plasma frequency and Fermi velocity", "method": {"name": "r²SCAN", "program": "The DFT code and BoltzTraP2 26.3.1", "known_error": "In our tests on 28 metals, its plasma frequencies missed the measured ones by 13% in the median and were mostly too high, most of all in the magnets Fe and FeSn, at 1.7 and 2.6 times the measured."}, "notes": ["BoltzTraP2 interpolated the bands from 1109 irreducible k-points. The sums over the Fermi surface are at 300 K, without spin–orbit coupling. The plasma frequency is Drude's, unscreened. All electrons are taken to have one mean free path λ, which isn't calculated. Correlations that make electrons heavier are left out.", "These are the figures of the magnetic order that is given, and can change much with that order.", "The remaining notes are on the crystal's structure and ground state.", "r²SCAN can give a metal moments that are too large, or that the real one lacks, and can choose the wrong order."], "caution": "The crystal's structure or ground state is in some doubt; see the notes after the results.", "values": {"plasma_frequency_eV": 2.03, "rms_fermi_velocity_1e5_m_per_s": 3.48, "resistivity_times_mean_free_path_1e-16_ohm_m2": 44.5, "lowest_plasma_frequency_eV": 1.62, "highest_plasma_frequency_eV": 2.5, "resistivity_times_mean_free_path_along_best_axis_1e-16_ohm_m2": 31.6, "resistivity_times_mean_free_path_along_worst_axis_1e-16_ohm_m2": 63.3, "spin_polarisation_of_current_percent": -30}, "structure": {"cell": {"a": 9.961, "b": 14.143, "c": 6.842, "beta": 122.58}, "sites": [["Ca", "8f", 0.1214, 0.1772, 0.0973], ["Ca", "8f", 0.2054, 0.4396, 0.2832], ["Ag", "4e", 0, 0.0022, 0.25], ["Bi", "4e", 0, 0.6354, 0.25]], "relaxed_in": "r²SCAN", "starting_structure": "a calculated one from the Alexandria database"}, "ground_state": {"method": "r²SCAN", "program": "dft", "energy_above_hull_meV_per_atom": 94, "magnetic_order": "ferromagnetic", "kind_of_order_is_decided_in_this_method": false}, "notes_on_the_results": {"notes": ["The plasma frequency is 2.50 eV at 10° from c, 1.85 along b and 1.62 at 10° from the normal to the bc plane, with a root mean square of 2.03.", "The resistivity times λ is 31.6 × 10⁻¹⁶ Ω m² at 12° from c, 50.0 along b and 63.3 at 12° from the normal to the bc plane, with a harmonic mean of 44.5.", "The mean plasma frequency is 1.20 eV for the majority spin and 1.63 eV for the minority spin, which add in squares. In these sums the two spins have 0.17 and 0.27 states per eV and atom, with root-mean-square velocities of 3.35 and 3.55 × 10⁵ m/s. With one relaxation time, the current's spin polarisation is 30%, in favour of the minority spin.", "The remaining notes are on the crystal's structure and ground state.", "The magnetic order is undecided, since no order with opposed spins was tried."]}, "run_times": {"this_property": ["r²SCAN single point with band energies, 8 runs (12 atoms, 240 k-points, spin-polarised): from 70 s (bands at 63 k-points) to 2.1 min (bands at 554 k-points) on 16 vCPUs (AMD EPYC), summing to 13 min.", "BoltzTraP2, band interpolation and Boltzmann transport, 4 runs (12 atoms, 11 bands): from 4 s (63 irreducible k-points) to 9 s (1,109 irreducible k-points) on 4 vCPUs (AMD EPYC), summing to 22 s.", "Together these used 3.4 vCPU-hours."]}}